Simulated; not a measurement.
{"material": "perovskite SrZrO₃ with 1 Mg for Zr and 2 Nb for Zr in 8 formula units, in the lowest arrangement found, stress-free", "wanted": "its permittivity, soft modes and gap, as a capacitor's dielectric", "series": ["perovskite SrMO₃ with 1 Mg for M and 2 Nb for M in 8 formula units, in the lowest arrangement found, stress-free: M changes", "perovskite AZrO₃ with 1 Mg for Zr and 2 Nb for Zr in 8 formula units, in the lowest arrangement found, stress-free: A changes", "perovskite SrZrO₃ with 1 Mg for Zr in 8 formula units, made neutral, in the lowest arrangement found, stress-free: what makes it neutral changes", "perovskite SrZrO₃ with 1 M for Zr and 2 Nb for Zr in 8 formula units, in the lowest arrangement found, stress-free: M changes", "perovskite SrZrO₃ with 1 Mg for Zr and 2 M for Zr in 8 formula units, in the lowest arrangement found, stress-free: M changes"], "method": "Plane-wave PAW DFT in VASP 6.6.1 (a patched build, r10), at 0 K and without spin, in a neutral periodic cell, Sr₈Zr₅MgNb₂O₂₄. It has a cutoff of 600 eV, mostly the GW potentials, a correction for Pulay stress, and 8 k-points, moved a quarter of a step off Γ. The learned potential PET-MAD relaxed all 6 distinct arrangements of the added and missing atoms. It then searched for distortions from 190 shaken starts, and PBEsol relaxed its lowest 3 minima and went on from the lowest. The arrangements had two searches, of which the second and longer favoured symmetric ones, and replaced the first only if PBEsol put it 3 meV per formula unit lower. As the cell repeats, its added Mg and Nb atoms form endless sheets of sites under 4 Å apart. Each functional relaxed the atoms and the lattice itself, and went on downhill wherever a vibration at Γ was unstable, alone or with a strain, whose stiffness was taken from the learned potential. So only distortions with this cell's period were tried. Force constants are by central differences: along all 117 directions in PBEsol, and along the soft and polar ones (20 in r²SCAN+rVV10 and 21 in the LDA) in the others, with PBEsol's between the rest. Optical permittivities and Born charges are by perturbation theory, which VASP doesn't have for meta-GGAs. So each permittivity that is labelled r²SCAN+rVV10 has that functional's structure and forces, but PBEsol's optical part and Born charges on that structure. For fields of 1 MV/cm, the atoms are relaxed at fixed strain under the field's forces on their zero-field Born charges, with the symmetry that the field leaves. Gaps are on a finer mesh through Γ. A hybrid's is for the r²SCAN+rVV10 structure, as PBEsol's gap there plus the hybrid's change from it on a coarse mesh. The dielectric-dependent hybrid is PBE0 with its share of exact exchange set to 1 over PBEsol's mean optical permittivity there.", "definitions": "Permittivities are relative and at fixed strain, for one domain with classical ions at 0 K, and have no part from moving walls, hopping defects or carriers. a, b and c are the conventional axes of the ideal perovskite structure, as this cell deforms them. Where it shears them, values along a, b and c are along the three perpendicular directions that lie nearest to them. A mean is a third of the trace. A numerical range is for every force constant being 0.1 eV/Å² stiffer or softer, and a permittivity is given as over a value where a direction that carries a dipole is too flat to resolve. The permittivity between two fields is the change in electric displacement over the change in field, each applied to the relaxed cell. An axis's soft mode is the lowest transverse vibration that gives at least a tenth of the ions' permittivity along it, or else the one that gives most. Where several give about a tenth, a slight change in the forces can change which that is. A negative frequency is an imaginary one. A polar distortion is one that allows a polarisation which the ions on their ideal sites wouldn't, and may be only a dopant's off-centring. Shifts are from the nearest ideal sites, less the anions' mean shift. Their polarisation has no part from the electrons, and includes that of the atoms that move around a dopant or vacancy, which isn't ferroelectricity. Space groups hold within 0.012 Å, and coordinations are Hoppe's effective ones. A cell's framework is the bonds of the cations on Zr's sites, up to 1.3 times each one's mean length. The cell counts as its phase while it keeps most of the ideal framework's bonds, gains few others, and keeps roughly its shape, so it may be tilted, distorted, or rebuilt around a dopant.", "known_errors": ["Against measurements, where the first method is judged by marks that were set beforehand. In these checks alone, a cell with any polar distortion counts as having a 1/ε of 0, since none of the measured crystals is ferroelectric.", "1/ε of zirconates, hafnates, scandates and like perovskites at room temperature, in r²SCAN+rVV10, PBEsol and the LDA: 22 values are off by a mean 10%, 13% and 11%, or with signs −2.5%, −8% and −2.3% (mark 20%). That passes.", "1/ε between undoped oxides or their axes, in r²SCAN+rVV10, PBEsol and the LDA: 20 changes are off by 23%, 24% and 26% of their mean size (mark 50%); the sign is right in 20, 20 and 20 of 20 (mark 80%). That passes. Scored again afterwards, with each polar cell's own permittivity: 20 changes are off by 24%, 26% and 26% of their mean size; the sign is right in 20, 19 and 20 of 20.", "1/ε with doping or alloying, in rutile, perovskites and MgO, where Al in rutile has only a sign, in r²SCAN+rVV10, PBEsol and the LDA: 7 changes are off by 132%, 122% and 136% of their mean size (mark 50%); the sign is right in 8, 5 and 7 of 10 (mark 80%). That misses. Scored again afterwards, with each polar cell's own permittivity: 7 changes are off by 62%, 72% and 63% of their mean size; the sign is right in 8, 6 and 7 of 10.", "The permittivity in a field has no check against measurements for such oxides.", "Undoped oxides' soft modes at room temperature, in r²SCAN+rVV10, PBEsol and the LDA: 11 values are off by a mean 17%, 27% and 15%, or with signs −14%, −27% and −9% (mark 15%). That misses.", "Undoped oxides' lattice constants at room temperature, in r²SCAN+rVV10, PBEsol and the LDA: 12 values are off by a mean 0.2%, 0.3% and 1.2%, or with signs −0.2%, −0.3% and −1.2% (mark 0.5%). That passes.", "Undoped oxides' optical permittivity, which for the first method is PBEsol's on its structure, in r²SCAN+rVV10, PBEsol and the LDA: 7 values are off by a mean 15%, 16% and 15%, or with signs 15%, 16% and 15% (mark 10%). That misses.", "Undoped oxides' gaps, mostly optical ones, in HSE06, the dielectric-dependent hybrid, r²SCAN+rVV10, PBEsol and the LDA: 18 values are off by a mean 8%, 6%, 29%, 42% and 40%, or with signs −2.6%, 3.0%, −29%, −42% and −40% (mark 10%); 11 changes are off by 38%, 20%, 38%, 48% and 43% of their mean size (mark 50%); the sign is right in 10, 11, 10, 9 and 10 of 11 (mark 80%). That passes.", "A ferroelectric cell's permittivity is that of one frozen domain. So a dopant or strain that makes it more polar can lower it here, and yet raise it at room temperature, by bringing the Curie point nearer. No such permittivity has a check against measurements.", "A finer k-mesh moved a soft mode's force constant by up to 0.1 eV/Å² in rutile, anatase and SrTiO₃, which is about 3% of a permittivity of 100, and 30% of one of 1,000. Equivalent axes can differ by as much. Four cases were repeated whole on finer meshes, which moved their gaps by under 1%.", "In the first 63 repeats in Quantum ESPRESSO, with other potentials, PBEsol's 1/ε differed by a median 3%. Soft crystals differed more: KTaO₃'s permittivity was about 330 here and 2,500 there, and BaO's 109 and 75.", "A doped cell is one arrangement, and not an average over them. So the arrangement, and the cell's shape, can decide the sign of a change, and of a trend with the share.", "The learned potential slightly favours polar forms. Of the first 135 cells that were searched again from another seed, two ended lower, by 1 and 4 meV per formula unit. "], "static_permittivity_along_a_b_c": {"r²SCAN+rVV10": [45.8, 45.0, 40.5], "PBEsol": [49.3, 48.8, 43.1], "LDA": [40.9, 42.1, 37.2]}, "mean_static_permittivity": {"r²SCAN+rVV10": 43.8, "PBEsol": 47.1, "LDA": 40.1}, "principal_static_permittivities": {"r²SCAN+rVV10": [36.9, 39.7, 54.7], "PBEsol": [39.9, 44.2, 57.1], "LDA": [34.1, 37.2, 49.0]}, "optical_permittivity_along_a_b_c": {"PBEsol on the r²SCAN+rVV10 structure": [4.75, 4.72, 4.74], "PBEsol": [4.75, 4.72, 4.74], "LDA": [4.75, 4.72, 4.74]}, "along a (the most polarisable axis in PBEsol)": {"static_permittivity's_numerical_range": {"r²SCAN+rVV10": [44.2, 47.7], "PBEsol": [47.5, 51.4], "LDA": [39.6, 42.4]}, "permittivity_between_fields_of_±1_MV_per_cm": {"r²SCAN+rVV10": 45.4, "PBEsol": 50.0, "LDA": 41.0}, "polarisation_gained_in_each_field_uC_per_cm2": {"r²SCAN+rVV10": [3.93, 3.93], "PBEsol": [4.34, 4.34], "LDA": [3.54, 3.54]}, "energy_stored_in_each_field_J_per_cm3": {"r²SCAN+rVV10": [1.95, 1.95], "PBEsol": [2.18, 2.18], "LDA": [1.77, 1.77]}}, "soft_mode_along_a_b_c_per_cm": {"r²SCAN+rVV10": [89, 83, 97], "PBEsol": [88, 80, 94], "LDA": [91, 80, 163]}, "its_share_of_the_ions'_permittivity": {"r²SCAN+rVV10": [0.1, 0.14, 0.12], "PBEsol": [0.15, 0.16, 0.13], "LDA": [0.14, 0.14, 0.2]}, "the_cell's_lowest_and_highest_optical_vibration_per_cm": {"PBEsol": [67, 796]}, "gap_eV": {"r²SCAN+rVV10": 3.4, "PBEsol": 2.98, "LDA": 2.98, "HSE06": 4.45, "dielectric-dependent hybrid": 4.86}, "dielectric-dependent_hybrid's_share_of_exact_exchange": 0.211, "space_group": {"r²SCAN+rVV10": "P-1", "PBEsol": "P-1", "LDA": "P-1"}, "a_b_c_A": {"r²SCAN+rVV10": [4.055, 4.058, 4.064], "PBEsol": [4.047, 4.049, 4.058], "LDA": [4.012, 4.013, 4.022]}, "angles_deg": {"r²SCAN+rVV10": [90.1, 90.1, 90.0], "PBEsol": [90.1, 90.3, 90.0], "LDA": [90.1, 90.3, 90.0]}, "volume_per_formula_unit_A3": {"r²SCAN+rVV10": 66.87, "PBEsol": 66.5, "LDA": 64.76}, "mean_polar_shift_of_Zr_along_a_b_c_A": {"r²SCAN+rVV10": [0.0, 0.0, 0.0], "PBEsol": [0.0, 0.0, 0.0], "LDA": [0.0, 0.0, 0.0]}, "mean_angle_at_the_anions_that_join_octahedra_deg": {"r²SCAN+rVV10": 158.6, "PBEsol": 157.5, "LDA": 156.7}, "what_explains_them_in_r²SCAN+rVV10": {"by_element": {"Sr": {"mean_bond_A": 2.694, "shortest_bond_A": 2.475, "coordination": 8.5, "largest_shift_A": 0.25, "mean_PBEsol_born_charge_along_a_b_c_e": [2.53, 2.5, 2.54]}, "Mg": {"mean_bond_A": 2.094, "shortest_bond_A": 2.035, "coordination": 5.9, "largest_shift_A": 0.0, "mean_PBEsol_born_charge_along_a_b_c_e": [2.42, 2.72, 2.72]}, "Nb": {"mean_bond_A": 1.991, "shortest_bond_A": 1.955, "coordination": 6.0, "largest_shift_A": 0.0, "mean_PBEsol_born_charge_along_a_b_c_e": [7.24, 6.6, 6.61]}, "Zr": {"mean_bond_A": 2.09, "shortest_bond_A": 2.059, "coordination": 6.0, "largest_shift_A": 0.0, "mean_PBEsol_born_charge_along_a_b_c_e": [5.94, 6.05, 6.05]}, "O": {"largest_shift_A": 0.52, "mean_PBEsol_born_charge_along_a_b_c_e": [-2.79, -2.76, -2.77]}}, "framework's_bonds": {"ideal": 48, "lost": 0, "new": 0}, "valence_edge": {"over_the_mean_potential_at_the_oxygen_cores_eV": 121.77, "elements'_shares": {"O": 0.95}}, "conduction_edge": {"over_the_mean_potential_at_the_oxygen_cores_eV": 125.17, "elements'_shares": {"Nb": 0.58, "Zr": 0.25, "O": 0.13}}}, "changes": {"from": "perovskite SrZrO₃, stress-free", "1000 over the mean static permittivity": {"r²SCAN+rVV10": -6.3, "PBEsol": -5.5, "LDA": -5.6, "methods_agree_on_the_sign": "yes"}, "the permittivity between fields of ±1 MV/cm along the most polarisable axis": {"r²SCAN+rVV10": 9.5, "PBEsol": 10.6, "LDA": 5.9, "methods_agree_on_the_sign": "yes"}, "the gap, in eV": {"r²SCAN+rVV10": -0.9, "PBEsol": -0.78, "LDA": -0.82, "HSE06": -0.9, "dielectric-dependent hybrid": -0.91, "methods_agree_on_the_sign": "yes"}}, "r²SCAN+rVV10_structure": {"cell_A": [[8.11, 0.0, -0.011], [0.0, 8.116, -0.004], [-0.011, -0.004, 8.128]], "fractional_positions": {"Sr": "0.9936 0.0084 0.0201; 0.9988 0.0064 0.5078; 0.0182 0.4883 0.0048; 0.0182 0.4888 0.4772; 0.4818 0.0112 0.0228; 0.4818 0.0117 0.4952; 0.5012 0.4936 0.9922; 0.5064 0.4916 0.4799", "Mg": "0.2500 0.2500 0.2500", "Nb": "0.2500 0.2500 0.7500; 0.2500 0.7500 0.2500", "Zr": "0.2500 0.7500 0.7500; 0.7500 0.2500 0.2500; 0.7500 0.2500 0.7500; 0.7500 0.7500 0.2500; 0.7500 0.7500 0.7500", "O": "0.2715 0.2687 0.9890; 0.0015 0.2766 0.2264; 0.2284 0.9890 0.2295; 0.2285 0.2313 0.5110; 0.0070 0.2091 0.7729; 0.2946 0.0058 0.7636; 0.2871 0.7298 0.0055; 0.0071 0.7231 0.2121; 0.2716 0.5110 0.2705; 0.2129 0.7702 0.4945; 0.0025 0.7958 0.7857; 0.2054 0.4942 0.7364; 0.7257 0.2012 0.9979; 0.4985 0.2234 0.2736; 0.7844 0.9980 0.2907; 0.7743 0.2988 0.5021; 0.4930 0.2909 0.7271; 0.7195 0.0010 0.6935; 0.7115 0.7982 0.0009; 0.4929 0.7769 0.2879; 0.7156 0.5020 0.2093; 0.7885 0.7018 0.4991; 0.4975 0.7042 0.7143; 0.7805 0.4990 0.8065"}}, "run_times": ["a search with the learned potential PET-MAD (40 atoms): 181 s on 16 vCPUs (AMD EPYC).", "a search with the learned potential PET-MAD (40 atoms): 363 s on 32 vCPUs (AMD EPYC).", "PBEsol relaxation in VASP, 4 runs (40 atoms): 312 to 751 s each on 32 vCPUs (AMD EPYC, Intel Xeon).", "PBEsol forces on displaced atoms in VASP, 8 runs (40 atoms): 1,104 to 2,023 s each on 32 vCPUs (AMD EPYC, Intel Xeon).", "r²SCAN+rVV10 relaxation in VASP (40 atoms): 1,222 s on 32 vCPUs (Intel Xeon).", "PBEsol permittivity and Born charges by perturbation theory in VASP, 2 runs (40 atoms): 1,377 to 1,562 s each on 32 vCPUs (AMD EPYC, Intel Xeon).", "r²SCAN+rVV10 forces on displaced atoms in VASP, 6 runs (40 atoms): 930 to 1,793 s each on 32 vCPUs (AMD EPYC, Intel Xeon).", "r²SCAN+rVV10 relaxation under constant forces in VASP (40 atoms): 1,658 s on 32 vCPUs (Intel Xeon).", "r²SCAN+rVV10 levels on a fine mesh in VASP (40 atoms): 641 s on 32 vCPUs (AMD EPYC).", "PBEsol relaxation under constant forces in VASP (40 atoms): 479 s on 32 vCPUs (AMD EPYC).", "PBEsol levels on a fine mesh in VASP, 2 runs (40 atoms): 374 to 493 s each on 32 vCPUs (Intel Xeon).", "LDA relaxation in VASP (40 atoms): 720 s on 32 vCPUs (Intel Xeon).", "LDA forces on displaced atoms in VASP, 3 runs (40 atoms): 577 to 1,403 s each on 32 vCPUs (AMD EPYC).", "LDA permittivity and Born charges by perturbation theory in VASP (40 atoms): 978 s on 32 vCPUs (AMD EPYC).", "LDA relaxation under constant forces in VASP (40 atoms): 349 s on 32 vCPUs (AMD EPYC).", "LDA levels on a fine mesh in VASP (40 atoms): 388 s on 32 vCPUs (Intel Xeon).", "HSE06 single point in VASP (40 atoms): 1,008 s on 32 vCPUs (Intel Xeon).", "dielectric-dependent hybrid single point in VASP (40 atoms): 961 s on 32 vCPUs (Intel Xeon)."]}